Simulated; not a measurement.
{"formula": "AcScMoO6", "space_group": "P312", "property": "electric field gradients and quadrupole couplings", "method": {"name": "r²SCAN", "program": "dft", "known_error": "In our tests on 74 crystals, 83 quadrupole couplings of various elements lay typically 10% from the measured ones, and within 25% four times in five, though small ones can be far off."}, "notes": ["The gradients are for atoms at rest. Vzz is the tensor's principal value of largest size. A coupling is the size of eQVzz/h, for the isotope's tabulated quadrupole moment Q (Stone, IAEA, INDC(NDS)-0833, 2021).", "We haven't compared a gradient at Ac with measurement, so the known error doesn't cover it.", "The values leave out spin–orbit coupling.", "The remaining notes are on the crystal's structure and ground state.", "The gap in r²SCAN is typically 20 to 30% too narrow, by our tests."], "caution": "Some of these results are doubtful; see the notes after them.", "values": {"sites": {"Sc": {"Vzz_1e21_V_per_m2": 0.77, "asymmetry": 0.0, "Vzz_axis": "along c", "isotope": "45Sc", "quadrupole_coupling_size_MHz": 4.09, "highest_NQR_line_MHz": 0.876}, "Ac": {"Vzz_1e21_V_per_m2": -10.4, "asymmetry": 0.0}, "Mo": {"Vzz_1e21_V_per_m2": -0.74, "asymmetry": 0.0, "isotope": "95Mo", "quadrupole_coupling_size_MHz": 0.392, "highest_NQR_line_MHz": 0.118}, "O": {"Vzz_1e21_V_per_m2": -1.59, "asymmetry": 0.93, "isotope": "17O", "quadrupole_coupling_size_MHz": 0.982, "highest_NQR_line_MHz": 0.263}}}, "structure": {"cell": {"a": 5.329, "c": 5.283}, "sites": [["Sc", "1a", 0, 0, 0], ["Ac", "1d", "1/3", "2/3", 0.5], ["Mo", "1e", "2/3", "1/3", 0], ["O", "6l", 0.3565, 0.0549, 0.7924]], "relaxed_in": "r²SCAN", "starting_structure": "a calculated one from the Alexandria database"}, "ground_state": {"method": "r²SCAN", "program": "dft", "energy_above_hull_meV_per_atom": 48, "magnetic_order": "none"}, "notes_on_the_results": {"notes": ["Where the asymmetry is near 1, Vzz's sign and axis say little."]}, "run_times": {"this_property": ["r²SCAN single point with electric field gradients (9 atoms, 7×7×7 k-mesh): 21 s on 4 vCPUs (Intel Xeon)."]}}